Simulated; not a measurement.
{"formula": "CaGa2P2", "space_group": "P6_3/mmc", "property": "point defect", "of": {"defect": "N on P's site"}, "method": {"name": "r²SCAN supercell at one k-point, searched from several starting structures in PBEsol, corrected for its size, and set against HSE06's band edges", "program": "VASP 6.6.1, with our DFT code for the band edges and the permittivity, and pydefect 0.10.1 for the correction", "known_error": "This sort of defect wasn't checked systematically, but donors' levels deeper than 0.1 eV were 0.4 eV from measured ones on average, and anion vacancies' 0.6 eV; formation energies were 0.5 eV off for Schottky and Frenkel pairs, nearly all in halides, and a like calculation of neutral oxygen vacancies was 0.8 eV off."}, "notes": ["Charges from +2 to −2 were calculated, in a supercell of 70 atoms whose images lie 10.2 Å apart. There, at one mean-value k-point, away from Γ, VASP relaxed 18 defect structures with PBEsol, and then, with r²SCAN, the best at each charge that the defect held. A relaxation stops, often at its first step in the second functional, once it is predicted to gain under 4 meV more in the first or 8 meV in the second, and that gain is counted. One that runs out of steps may have up to 50 meV left. The size correction (after Kumagai and Oba) uses a static permittivity of 15.1 to 18.1 by axis.", "N₂ is taken as no richer than at 1000 K and 1 bar, and all else is at 0 K."], "caution": "Some of these results are doubtful; see the notes after them.", "values": {"host_band_gap_eV": 0.76, "stable_charges": [0, -1], "transition_levels": [{"charges": "0/-1", "above_valence_band_eV": 0.72, "below_conduction_band_eV": 0.04}], "formation_energy_with_fermi_level_at_valence_band_top_eV": {"0": 1.23, "-1": 1.94, "-2": 2.77}, "formation_energy_with_fermi_level_in_mid_gap_eV": 1.23, "growth_for_these_energies": {"favours_the_defect": "most", "chemical_potentials_from_elements_at_0_K_eV": {"N": -1.19, "P": -1.09}, "in_equilibrium_with": ["solid CaGa₄ from the Materials Project", "solid GaN from the Materials Project", "solid Ca₃GaP₃ (structure by analogy)"]}, "unpaired_electrons": {"0": 0, "-1": 1}}, "structure": {"cell": {"a": 3.84, "c": 16.398}, "sites": [["Ca", "2a", 0, 0, 0], ["Ga", "4f", "1/3", "2/3", 0.1754], ["P", "4f", "1/3", "2/3", 0.6155]], "relaxed_in": "r²SCAN", "starting_structure": "a calculated one from the Materials Project"}, "ground_state": {"method": "r²SCAN", "program": "our DFT code", "energy_above_hull_meV_per_atom": 0, "magnetic_order": "none"}, "notes_on_the_results": {"notes": ["Aligned by the mean electrostatic potential, HSE06's valence-band top lies 0.16 eV below r²SCAN's, and its conduction-band bottom 0.15 eV above r²SCAN's, whose gap is 0.45 eV with the supercell's settings. Unless it is said below, a deep level stays put while those edges move, so its depth changes by that edge's shift.", "At a charge of 0, it has 3 Ga at 2.12 Å and 3 Ca at 2.76 Å, where P had 3 Ga at 2.43 Å and 3 Ca at 2.92 Å. At a charge of −1, with one unpaired electron and 32% of the atoms' spin on one N and three Ga, it has 3 Ga at 2.11 Å and 3 Ca at 2.71 to 2.74 Å, where P had 3 Ga at 2.43 Å and 3 Ca at 2.92 Å.", "At a charge of −2 it or the atoms near it can rearrange, but the best such structure that was found misses being stable by 0.07 eV where it comes nearest: it has 2 Ga at 1.98 to 2.03 Å and 3 Ca at 2.34 to 2.86 Å, where P had 3 Ga at 2.43 Å and 3 Ca at 2.92 Å (of which 1 Ga is now 2.78 Å away), and lies 0.6 Å off the site.", "With the Fermi level at the valence-band top, the formation energy is 5.29 eV at a charge of +2. By these runs that charge is never stable, and in a larger cell the defect may not keep it.", "The level (0/−1) lies inside r²SCAN's own conduction band, and would leave the gap if it moved with that edge to HSE06's. The level (0/−1) lies so near the conduction-band bottom that the charge −1 may not be stable. An electron that might trap itself beside it wasn't sought. Only the nearest neighbours are listed, so longer bonds may be left out.", "The remaining notes are on the crystal's structure and ground state.", "In r²SCAN, a gap as narrow as this crystal's is often half the real one, or less."]}, "run_times": {"this_property": ["Our DFT code, r²SCAN single point (10 atoms, 72 k-points): 7 s on 4 vCPUs (Intel Xeon Platinum 8488C).", "Our DFT code, HSE06 single point with band energies (10 atoms, 98 k-points, bands at 1 k-point): 38 s on 16 vCPUs (Intel Xeon).", "Our DFT code, r²SCAN single point with band energies (10 atoms, 128 k-points, bands at 4 k-points): 11 s on 4 vCPUs (Intel Xeon Platinum 8259CL).", "Our DFT code, r²SCAN DFPT Γ-point phonons, permittivity and Born charges with their ground state (10 atoms, 128 k-points, 784-point k-mesh for the density and further k-points of its own for the field's response): 45 s on 16 vCPUs (AMD EPYC).", "pydefect, finite-size charge corrections, 17 runs: 2 to 3 s each on 4 vCPUs, summing to 41 s.", "Its runs, timed or not, include those on the perfect crystal, and any on an element, but not those behind its hull of competing phases."]}}